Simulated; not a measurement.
{"formula": "Ca6Zn5In", "space_group": "Cmmm", "property": "relaxed structure and formation energy", "method": {"name": "r²SCAN", "program": "dft", "known_error": "On alloys and other crystals with few anions or none in our tests, it missed measured formation enthalpies by 0.05 eV per atom and volumes by 1.5% on average. Its competing phases and elements may have used any of our builds. Put on one zero, their energies agreed within 0.13 meV per atom in nine of ten, but about one magnetic run in fifty ended in another state."}, "notes": ["A learned potential took the relaxation's first steps, and DFT finished it. No distortion of lower symmetry was looked for, except any that an order of spins or orbitals brings, so the crystal may be unstable against one.", "The hull is built from a list of measured and predicted phases of these elements, in the same method. Most of those were relaxed by a learned potential and then loosely by DFT, which in a few left the potential's cell as it was.", "The states at the Fermi level are averaged over about 0.1 eV.", "A label such as Ca1 counts that element's sites, in the structure's order.", "The formation energy is relative to fcc Ca, hcp Zn and tetragonal In.", "Our list of phases has no other structure of this formula, so none was compared."], "structure": {"cell": {"a": 5.177, "b": 15.583, "c": 7.47}, "sites": [["Ca", "4k", 0, 0, 0.2399], ["Ca", "8n", 0, 0.3305, 0.2457], ["Zn", "2b", 0.5, 0, 0], ["Zn", "4i", 0, 0.1667, 0], ["Zn", "4j", 0, 0.1602, 0.5], ["In", "2c", 0.5, 0, 0.5]], "relaxed_in": "r²SCAN", "before_relaxation": {"source": "a calculated one from the Alexandria database", "space_group": "Cmmm", "cell": {"a": 5.204, "b": 15.611, "c": 7.563}, "sites": [["Ca", "4k", 0, 0, 0.2406], ["Ca", "8n", 0, 0.3305, 0.2457], ["Zn", "2b", 0.5, 0, 0], ["Zn", "4i", 0, 0.166, 0], ["Zn", "4j", 0, 0.1606, 0.5], ["In", "2c", 0.5, 0, 0.5]]}}, "values": {"formation_energy_eV_per_atom": -0.29, "energy_above_hull_meV_per_atom": 41, "cohesive_energy_eV_per_atom": 2.14, "band_gap_eV": 0.0, "states_at_fermi_level_per_eV_per_atom": 0.6, "unenhanced_sommerfeld_coefficient_mJ_per_K2_per_mol_of_atoms": 1.4, "density_g_per_cm3": 3.76, "volume_Å3_per_atom": 25.11, "magnetic_order": "none", "dimensions_of_bonding": 3, "is_polar": false, "nearest_neighbours_Å": {"Ca–Zn": 3.14, "Ca–In": 3.24}, "neighbours": {"Ca1": "6 Zn (2 at 3.15 and 4 at 3.16 Å), 2 In at 3.24 Å and 5 Ca (1 at 3.58 and 4 at 3.70 Å)", "Ca2": "7 Zn at 3.14 to 3.26 Å, 1 In at 3.25 Å and 6 Ca at 3.60 to 3.80 Å", "Zn1": "8 Ca (4 at 3.15 and 4 at 3.22 Å)", "Zn2": "8 Ca (2 at 3.14, 2 at 3.16 and 4 at 3.17 Å) [cube]", "Zn3": "8 Ca (2 at 3.16, 4 at 3.21 and 2 at 3.26 Å)", "In": "8 Ca (4 at 3.24 and 4 at 3.25 Å)"}, "shortest_distances_of_other_pairs_Å": {"Zn–In": 3.6, "Zn–Zn": 3.67}, "lowest_mixture_of_other_formulas": [{"formula": "CaZn2", "space_group": "Imma", "share_of_atoms": 0.417, "formation_energy_eV_per_atom": -0.318, "structure_is_from": "the Materials Project"}, {"formula": "Ca8In3", "space_group": "P-1", "share_of_atoms": 0.306, "formation_energy_eV_per_atom": -0.423, "structure_is_from": "the Materials Project"}, {"formula": "CaZn", "space_group": "Pnma", "share_of_atoms": 0.278, "formation_energy_eV_per_atom": -0.252, "structure_is_by_analogy": true}], "energy_above_that_mixture_meV_per_atom": 41}, "notes_on_the_results": {"notes": ["The relaxed crystal is itself among the listed phases, one from Alexandria.", "No lower state came from starting with parallel or opposed spins. The first, coarse run had moments, which died in the relaxation."]}, "run_times": {"relaxation_and_ground_state": ["The learned potential PET-MAD, first guess at the structure, which DFT may not use (12 atoms): 11 s on 4 vCPUs (AMD EPYC).", "r²SCAN single point, 10 runs (12 atoms): from 12 s (120 k-points, light settings) to 43 s (120 k-points, spin-polarised, light settings) on 4 vCPUs (AMD EPYC), summing to 4.4 min.", "r²SCAN single point (12 atoms, 320 k-points): 14 s on 16 vCPUs (AMD EPYC).", "r²SCAN relaxation, 3 runs (12 atoms): from 19 s (320 k-points, 4 steps) to 25 s (144 k-points, spin-polarised, 5 steps) on 16 vCPUs (AMD EPYC), summing to 68 s.", "r²SCAN single point with band energies (12 atoms, 144 k-points, bands at 134 k-points): 18 s on 16 vCPUs (AMD EPYC).", "Together these used 45 vCPU-minutes."]}}